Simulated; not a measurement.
{"reaction": "[Cr(C₂HO₄)(H₂O)₄]²⁺ ⇌ [Cr(C₂O₄)(H₂O)₄]⁺ + H⁺", "what": "Loss of a proton from Cr(III) with 1 × oxalate, at a net charge of +2", "ligand": {"name": "oxalate", "as_a_neutral_molecule": "C₂H₂O₄", "SMILES_without_its_movable_protons,_and_with_its_donors_numbered": "[O-:1]C(=[O:2])C([O-:3])=[O:4]"}, "about": "An equilibrium in water at 25 °C and infinite dilution, of the sort that decides what wet etches, cleans and polishes dissolve and keep in solution. A complex here has one central atom, and is given in its lowest form found, with whatever number of bound waters that has. Ions and ligands are crossed to fill series, so many of these species would really precipitate, polymerise or react further, or form too slowly to be seen, and none of that is considered.", "series": ["Loss of a proton from M(III) with 1 × oxalate, at a net charge of +2", "Loss of a proton from Cr(III) with 1 × L, at a net charge of +2", "Loss of a proton from Cr(III) with n × oxalate, at a net charge of +4 − 2n", "Loss of a proton from Cr(III) with 1 × oxalate, at a net charge of q"], "method": {"solvent": "There are two models of the water, both inside a continuum. The fuller one gives each solute 12 explicit outer waters, beyond any that are bound to its centre. The other has no outer waters. The continuum has no hydrogen bonds, and hydrates small or highly charged ions too weakly, so without outer waters a reaction that neutralises charge is often too favourable by many powers of ten.", "structures": "The learned potential OrbMol-v2, with a cheap continuum and corrections from DFT, searched the number of bound waters, the donors, the protons' places, the shape and the conformation. The lowest forms were then relaxed in B3LYP-D4 by PySCF, in C-PCM water with SMD's radii, with def2-SVP on H to F, def2-TZVP on heavier atoms (less the main groups' f functions), and diffuse functions on N, chalcogens and halogens. They were ranked by their free energy in ωB97M-V, the main method, less 8 kJ/mol for each bound water, which is our estimate of its gain from outer waters. The lowest was given outer waters, as were any close second and any likely form with one or two more bound waters, which may last only among outer ones. The lowest of those was then taken, by that method and the potential's vibrations, or by DFT's own where those were in doubt. It's used in every method. The model with no outer waters uses the form from which that cluster was begun, which needn't be its own lowest. Except under its clusters, a species is described below as it is with no outer waters.", "outer_waters": "The learned potential searched about 250 arrangements of the outer waters on that form, and B3LYP-D4 relaxed the whole of the likeliest cluster in which the solute keeps its protons and ligands. Its vibrations are from one-sided differences of DFT's forces, less the potential's estimate of their anharmonic error. A solute X has the chemical potential of X(H₂O)₁₂, less that of (H₂O)₁₂ at a twelfth of the liquid's concentration. One minimum so stands for the liquid's many arrangements. Bound waters may come off as it relaxes, which leaves more than 12 outer ones, and those further ones are subtracted at water's own chemical potential. The solute's conformation isn't searched again among the waters, so it may keep an inner hydrogen bond that they would really open. A free ligand, or an ion with only water's ligands, usually has the mean of two or three independent searches. Any CCSD(T) value with outer waters is ωB97M-V's, plus what CCSD(T) changes in the reaction without them, in which each proton is for this counted as H₃O⁺ less H₂O. There is none if a species has another form among the waters.", "free_energies": "All methods share the terms for nuclear motion: a rigid rotor with B3LYP-D4's unscaled harmonic vibrations, from differences of its forces, with Grimme's free-rotor entropy for modes under about 100 cm⁻¹. Small imaginary wavenumbers, which waters' nearly free turns often give, count as real. The terms include the spin's multiplicity and the symmetry number, which for a complex and its clusters is that of its donors on the nearest ideal polyhedron, halved if it's chiral and its ligand isn't. A linear complex has the whole molecule's, if that is larger. Other forms, conformers and orbital degeneracy aren't counted. Solutes are at 1 mol/L, and water is the pure liquid.", "energies": "Final energies are single points by PySCF, in the def2-TZVPD basis with density fitting, in SMD's continuum of water at 25 °C, with SMD18's radii for Br and I and at least 2 Å for each metal. Elements past Kr have def2's scalar-relativistic core potentials, and there is no other relativity, no spin–orbit coupling and no counterpoise correction. The second continuum is C-PCM, with 1.2 times the van der Waals radii (1.32 Å for H, and at least 2.4 Å for metals) and no surface tensions. The values in a vacuum are on the same structures. There most ions with two or more negative charges don't bind their last electrons, which only the basis holds in. Open shells are unrestricted. Several fillings of the centre's open shell were tried where its levels lie close.", "water": "With outer waters, a water molecule's chemical potential is the step from (H₂O)₁₂ to (H₂O)₁₃, by the means of about 16 searches of each. Without them, it's that of one molecule in the continuum, at 55.34 mol/L.", "protons": "With outer waters, the proton's chemical potential is calculated, as the step from (H₂O)₁₂ to H⁺(H₂O)₁₂. Without them it isn't calculated: its hydration free energy is −1112.5 kJ/mol, which Tissandier and colleagues derived from measurements (as given by Kelly, Cramer and Truhlar, J. Phys. Chem. B 111, 408).", "properties": "Charges, spins and Wiberg's bond orders are of ωB97M-V's orbitals in SMD, in intrinsic atomic orbitals that are built on the free atoms' Hartree–Fock orbitals. The frontier levels are that calculation's too, where the lowest empty one is often a diffuse state, and the dipole is about the centre of mass.", "tests": "Of 464 species that were searched again with twice the starts, 13 came out over 14 kJ/mol lower with outer waters, which is 2.5 powers of ten in a constant, and 13 as much higher. The largest fall was 25 kJ/mol. Of 925 searches of outer waters on ions that had several, 1 ended over 25 kJ/mol above their middle one, or the lower of two. Such a stray is left out, but wouldn't be noticed in a complex with a ligand, which nearly always has only one. In 189 reactions with no outer waters, ωB97M-V/def2-QZVPPD was 2.9 kJ/mol from the main method on average (4.2% of their free energies' mean size). In 189 reactions with no outer waters, ωB97M-V by Psi4 was 0.9 kJ/mol from the main method on average (1.3% of their free energies' mean size).", "runs": "The runs below include those on rival forms, whose warnings needn't apply to the forms that are used."}, "results": [{"model": "with 12 outer waters", "equation": "[Cr(C₂HO₄)(H₂O)₄]²⁺ ⇌ [Cr(C₂O₄)(H₂O)₄]⁺ + H⁺", "known_error": "Against 183 pKa values of complexes and oxoacids that were measured, or follow from measured constants, ωB97M-V's values with 12 outer waters were 1.6 powers of ten off on average (26% of their mean size), with a mean error of −0.3. The other methods' average misses were: PBE0-D3(BJ) 2.2, r²SCAN-D4 2.6, CCSD(T) 2.1 (on 81). Between like-charged cases that differ only in the ion or the ligand, the 1548 changes were off by 55% of their measured mean size, and 90% of the 1221 of a power of ten or more had the right sign. Within one oxidation state, the 563 changes were off by 80% of their measured mean size, and 85% of the 362 of a power of ten or more had the right sign. The check of ωB97M-V, whose marks were 2 powers of ten, 50% and 85%, was missed. For the 27 with this case's charges, the mean error was −0.4, with a standard deviation of 1.6. For the 7 with this ion, the mean error was −0.6, with a standard deviation of 1.5. Too few have this ligand to give an error for those.", "scatter": "Independent searches of one solute's outer waters scatter by about 6 kJ/mol, which here is a standard deviation of about 1.4 in the value.", "pKa": {"ωB97M-V": -6.6, "PBE0-D3(BJ)": -6.8, "r²SCAN-D4": -6.7}, "agreement": "The 3 methods agree in sign, and span 0.2, or 3% of ωB97M-V's value. They share the structures and the model of the water, whose errors aren't in that spread."}, {"model": "with no outer waters", "equation": "[Cr(C₂HO₄)(H₂O)₄]²⁺ ⇌ [Cr(C₂O₄)(H₂O)₄]⁺ + H⁺", "known_error": "Against 184 pKa values of complexes and oxoacids that were measured, or follow from measured constants, ωB97M-V's values with no outer waters were 3.7 powers of ten off on average (61% of their mean size), with a mean error of −1.6. The other methods' average misses were: PBE0-D3(BJ) 3.7, r²SCAN-D4 3.6, LC-ωPBE-D3(BJ) 3.8, CCSD(T) 4.3 (on 98). Between like-charged cases that differ only in the ion or the ligand, the 1583 changes were off by 91% of their measured mean size, and 87% of the 1256 of a power of ten or more had the right sign. Within one oxidation state, the 564 changes were off by 118% of their measured mean size, and 85% of the 363 of a power of ten or more had the right sign. The check of ωB97M-V, whose marks were 2 powers of ten, 50% and 85%, was missed. For the 27 with this case's charges, the mean error was −3.1, with a standard deviation of 2.6. For the 7 with this ion, the mean error was −4.5, with a standard deviation of 3.0. Too few have this ligand to give an error for those.", "pKa": {"ωB97M-V": -11.0, "PBE0-D3(BJ)": -8.7, "r²SCAN-D4": -9.9, "LC-ωPBE-D3(BJ)": -8.6}, "agreement": "The 4 methods agree in sign, and span 2.4, or 22% of ωB97M-V's value. They share the structures and the model of the water, whose errors aren't in that spread.", "in_another_continuum": {"ωB97M-V in C-PCM": -13.7}}], "free_energy's_parts_kJ_per_mol": {"ωB97M-V energy in a vacuum": 663.3, "ωB97M-V SMD solvation": 438.8, "the protons' cited hydration": -1112.5, "B3LYP-D4 nuclear motion, with spin and symmetry": -52.2, "total with no outer waters": -62.7, "ωB97M-V change to the model with outer waters": 24.9, "total with 12 outer waters": -37.7}, "species": [{"species": "[Cr(C₂HO₄)(H₂O)₄]²⁺", "spin": "quartet", "spins_tried": ["quartet"], "ωB97M-V_⟨S²⟩": 3.765, "coordination_number": 6, "shape": "octahedral", "opposite_each_other": ["H₂O and H₂O", "H₂O and carboxyl O of C₂HO₄", "H₂O and carboxyl O of C₂HO₄"], "bonds_to_the_centre": [{"donor": "carboxyl O of C₂HO₄", "B3LYP-D4_lengths_Å": [1.948, 2.013], "ωB97M-V_bond_orders": [0.46, 0.36]}, {"donor": "H₂O", "B3LYP-D4_lengths_Å": [1.996, 2.001, 2.003, 2.008], "ωB97M-V_bond_orders": [0.36, 0.35, 0.35, 0.33]}], "ωB97M-V_charges_e": {"Cr": 1.59, "C₂HO₄": -0.45, "H₂O, on average": 0.21}, "ωB97M-V_spin_on_the_centre": 2.93, "the_ligands'_movable_protons_are_on": {"carboxyl O": 1}, "most_positive_proton": {"on": "O", "ωB97M-V_charge_e": 0.462, "B3LYP-D4_bond_length_Å": 0.983}, "ωB97M-V_levels_eV": {"highest filled": -11.189, "lowest empty": -0.444}, "ωB97M-V_dipole_D": 18.42, "ωB97M-V_SMD_solvation_energy_kJ_per_mol": -1002.6, "B3LYP-D4_zero_point_energy_kJ_per_mol": 370.0, "symmetry_number": 2, "searched": {"relaxations by the learned potential": 220, "constitutions ranked by DFT": 15, "forms that DFT began to relax": 9}, "other_forms": [{"form": "[Cr(C₂HO₄)(H₂O)₅]²⁺", "spin": "quartet", "shape": "octahedral", "donors": {"carboxyl O of C₂HO₄": 1, "H₂O": 5}, "the_ligands'_movable_protons_are_on": {"carboxyl O": 1}, "free_energy_above_it_with_no_outer_waters_kJ_per_mol": {"ωB97M-V": -1.0, "PBE0-D3(BJ)": -3.1, "r²SCAN-D4": -3.1, "LC-ωPBE-D3(BJ)": 0.1}}], "B3LYP-D4_atoms_Å": "Cr 0.000 0.000 0.000; O -0.663 0.087 -1.829; C -0.642 1.241 -2.404; O -1.002 1.534 -3.528; C -0.067 2.323 -1.457; O 0.283 1.967 -0.323; O 0.036 3.543 -1.848; O 1.849 -0.361 -0.674; O -0.338 -1.958 0.187; O 0.680 0.144 1.884; O -1.843 0.387 0.682; H -2.591 0.101 0.127; H 1.931 -0.785 -1.547; H -1.006 -2.249 0.835; H 2.471 -0.812 -0.076; H 1.040 -0.653 2.312; H -0.287 3.650 -2.769; H 1.283 0.879 2.096; H -2.048 0.121 1.596; H 0.427 -2.555 0.277", "forms_compared_with_outer_waters": {"about": "Each is from its own search, and as DFT left it. Their free energies are by ωB97M-V and the learned potential's vibrations, and are unsure by about 10 kJ/mol. ", "forms": [{"form": "[Cr(C₂HO₄)(H₂O)₄]²⁺", "spin": "quartet", "shape": "octahedral", "donors": {"carboxyl O of C₂HO₄": 2, "H₂O": 4}, "the_ligands'_movable_protons_are_on": {"carboxyl O": 1}, "free_energy_kJ_per_mol": 0}, {"form": "[Cr(C₂HO₄)(H₂O)₅]²⁺", "spin": "quartet", "shape": "octahedral", "donors": {"carboxyl O of C₂HO₄": 1, "H₂O": 5}, "the_ligands'_movable_protons_are_on": {"carboxyl O": 1}, "free_energy_kJ_per_mol": 15}]}, "its_clusters_with_outer_waters": [{"hydrogen_bonds_given_to_the_outer_waters": 9, "hydrogen_bonds_taken_from_them": 2, "ωB97M-V_charge_on_them_e": 0.88, "B3LYP-D4_bonds_to_the_centre_Å": {"carboxyl O of C₂HO₄": [1.968, 2.025], "H₂O": [1.98, 1.984, 1.986, 2.027]}, "ωB97M-V_chemical_potential_less_that_with_no_outer_waters_kJ_per_mol": -75.6}], "the_first_cluster's_B3LYP-D4_atoms_Å": "Cr 0.000 0.000 0.000; O -0.922 -0.207 -1.727; C -1.354 0.855 -2.301; O -1.948 0.915 -3.370; C -1.035 2.132 -1.459; O -0.437 1.940 -0.382; O -1.363 3.302 -1.839; O 1.743 0.307 -0.989; O 0.376 -1.949 0.082; O 0.904 0.438 1.711; O -1.744 -0.167 0.922; H -2.404 -0.796 0.477; H 1.937 -0.439 -1.613; H -0.328 -2.575 -0.264; H 2.522 0.364 -0.366; H 0.728 -0.157 2.516; H -1.851 3.399 -2.778; H 1.896 0.503 1.617; H -1.797 -0.392 1.890; H 0.835 -2.369 0.870; O 5.274 2.405 1.444; H 6.042 2.369 0.852; H 5.655 2.405 2.337; O 4.247 -2.139 1.755; H 4.794 -2.176 2.557; H 4.761 -2.615 1.082; O -2.217 -1.023 3.422; H -2.687 -0.418 4.016; H -2.862 -1.734 3.190; O -0.426 -3.024 -3.558; H 0.461 -2.701 -3.279; H -0.252 -3.802 -4.109; O 1.677 -3.033 2.100; H 1.641 -3.999 2.166; H 2.632 -2.796 1.999; O -3.953 -2.947 2.484; H -3.686 -3.869 2.629; H -4.871 -2.901 2.797; O 1.897 -2.048 -2.326; H 2.744 -2.501 -2.460; H 1.566 -2.351 -1.456; O 0.506 -1.144 3.733; H -0.473 -1.241 3.718; H 0.865 -1.954 3.307; O -1.418 -3.489 -1.087; H -1.115 -3.405 -2.032; H -1.421 -4.436 -0.885; O 3.462 0.412 1.016; H 4.146 1.107 1.181; H 3.846 -0.458 1.273; O -3.420 -1.891 -0.077; H -2.799 -2.525 -0.506; H -3.690 -2.331 0.759; O -2.529 3.528 -4.031; H -2.486 2.578 -4.262; H -1.983 3.987 -4.691"}, {"species": "[Cr(C₂O₄)(H₂O)₄]⁺", "spin": "quartet", "spins_tried": ["quartet"], "ωB97M-V_⟨S²⟩": 3.767, "coordination_number": 6, "shape": "octahedral", "opposite_each_other": ["H₂O and H₂O", "H₂O and carboxyl O of C₂O₄", "H₂O and carboxyl O of C₂O₄"], "bonds_to_the_centre": [{"donor": "carboxyl O of C₂O₄", "B3LYP-D4_lengths_Å": [1.93, 1.935], "ωB97M-V_bond_orders": [0.49, 0.48]}, {"donor": "H₂O", "B3LYP-D4_lengths_Å": [2.019, 2.021, 2.03, 2.037], "ωB97M-V_bond_orders": [0.33, 0.33, 0.3, 0.3]}], "ωB97M-V_charges_e": {"Cr": 1.56, "C₂O₄": -1.34, "H₂O, on average": 0.19}, "ωB97M-V_spin_on_the_centre": 2.93, "most_positive_proton": {"on": "O", "ωB97M-V_charge_e": 0.451, "B3LYP-D4_bond_length_Å": 0.973}, "ωB97M-V_levels_eV": {"highest filled": -10.155, "lowest empty": 0.09}, "ωB97M-V_dipole_D": 29.07, "ωB97M-V_SMD_solvation_energy_kJ_per_mol": -563.8, "B3LYP-D4_zero_point_energy_kJ_per_mol": 336.5, "symmetry_number": 2, "searched": {"relaxations by the learned potential": 660, "constitutions ranked by DFT": 46, "forms that DFT began to relax": 9}, "B3LYP-D4_atoms_Å": "Cr 0.000 0.000 0.000; O -1.829 0.244 0.580; C -2.511 1.142 -0.063; O -3.676 1.439 0.151; C -1.678 1.841 -1.182; O -0.462 1.387 -1.260; O -2.154 2.716 -1.887; O -0.580 -1.411 -1.326; O 0.331 -1.477 1.352; O 1.908 -0.183 -0.689; O 0.633 1.386 1.325; H 0.799 2.276 0.968; H -0.143 -2.279 -1.267; H -0.286 -1.542 2.102; H 2.633 0.095 -0.101; H 1.228 -1.567 1.719; H 2.172 -1.039 -1.069; H -0.568 -1.154 -2.264; H 1.399 1.161 1.882", "its_clusters_with_outer_waters": [{"hydrogen_bonds_given_to_the_outer_waters": 8, "hydrogen_bonds_taken_from_them": 3, "ωB97M-V_charge_on_them_e": 0.52, "B3LYP-D4_bonds_to_the_centre_Å": {"carboxyl O of C₂O₄": [1.965, 1.975], "H₂O": [1.981, 1.999, 2.005, 2.007]}, "ωB97M-V_chemical_potential_less_that_with_no_outer_waters_kJ_per_mol": -57.8}], "the_first_cluster's_B3LYP-D4_atoms_Å": "Cr 0.000 0.000 0.000; O -1.342 0.119 1.431; C -2.252 1.022 1.290; O -3.169 1.244 2.075; C -2.098 1.846 -0.025; O -1.085 1.473 -0.744; O -2.884 2.737 -0.312; O -1.177 -1.295 -0.978; O 0.925 -1.509 0.890; O 1.386 -0.128 -1.447; O 1.094 1.377 0.950; H 1.550 2.034 0.345; H -1.002 -2.266 -0.828; H 1.142 -1.598 1.863; H 1.493 0.538 -2.184; H 1.480 -2.100 0.332; H 1.603 -1.038 -1.741; H -1.232 -1.155 -1.970; H 1.750 1.062 1.638; O 2.714 0.550 2.891; H 2.316 -0.299 3.190; H 3.602 0.318 2.581; O 1.814 -2.859 -1.264; H 2.544 -3.469 -1.444; H 1.002 -3.411 -1.171; O -1.059 1.865 -3.448; H -1.170 1.874 -2.467; H -1.652 2.546 -3.799; O -1.390 -1.844 3.352; H -1.365 -1.175 2.631; H -2.134 -1.523 3.908; O -1.375 -0.866 -3.588; H -1.291 0.114 -3.675; H -0.613 -1.228 -4.067; O 1.615 1.854 -3.158; H 0.680 1.978 -3.459; H 2.168 1.815 -3.953; O 2.137 3.136 -0.742; H 2.033 2.753 -1.643; H 3.087 3.298 -0.642; O -0.637 -3.875 -0.567; H -1.213 -4.523 -0.999; H -0.698 -4.053 0.414; O 1.343 -1.795 3.482; H 1.614 -2.741 3.506; H 0.375 -1.797 3.676; O -3.560 -0.403 4.345; H -3.424 0.210 3.587; H -3.411 0.138 5.134; O -0.781 -4.267 2.091; H 0.120 -4.417 2.449; H -1.086 -3.445 2.540; O 1.822 -4.514 3.206; H 2.549 -4.759 2.611; H 1.911 -5.105 3.971"}], "run_times": ["a search by a learned potential (OrbMol-v2, with a cheap continuum), with single points and forces by B3LYP-D4 in C-PCM water in PySCF, 3 runs (22 to 23 atoms): 467 to 676 s each on 16 vCPUs (AMD EPYC, Intel Xeon).", "relaxation of the likeliest forms by B3LYP-D4 in C-PCM water, in PySCF, 2 runs (22 to 23 atoms): 940 to 1,258 s each on 16 vCPUs (AMD EPYC, Intel Xeon).", "a search by a learned potential (OrbMol-v2, with a cheap continuum), with single points by B3LYP-D4 in C-PCM water in PySCF (3 atoms): 18 s on 8 vCPUs (AMD EPYC).", "relaxation of the likeliest forms by B3LYP-D4 in C-PCM water, in PySCF (3 atoms): 17 s on 4 vCPUs (AMD EPYC).", "vibrations by B3LYP-D4 in C-PCM water, in PySCF (3 atoms): 5 s on 4 vCPUs (AMD EPYC).", "def2-TZVPD single points in PySCF, in four functionals in SMD water, and in ωB97M-V also in C-PCM and a vacuum, 8 runs (3 to 23 atoms): 11 to 2,142 s each on 4 vCPUs (AMD EPYC).", "vibrations by B3LYP-D4 in C-PCM water, in PySCF, 3 runs (19 to 23 atoms): 506 to 918 s each on 16 vCPUs (AMD EPYC, Intel Xeon).", "a search of outer waters by a learned potential (OrbMol-v2, with a cheap continuum), 3 runs (55 to 59 atoms): 1,379 to 1,591 s each on 32 vCPUs (AMD EPYC).", "relaxation with outer waters by B3LYP-D4 in C-PCM water, in PySCF, 3 runs (55 to 59 atoms): 1,381 to 2,249 s each on 32 vCPUs (AMD EPYC).", "def2-TZVPD single points in PySCF, in three functionals in SMD water, 3 runs (55 to 59 atoms): 1,128 to 1,582 s each on 32 vCPUs (AMD EPYC).", "vibrations with outer waters by B3LYP-D4 in C-PCM water, in PySCF, 8 runs (55 to 56 atoms): 1,621 to 2,377 s each on 32 vCPUs (AMD EPYC, Intel Xeon).", "a search by a learned potential (OrbMol-v2, with a cheap continuum), with single points by B3LYP-D4 in C-PCM water in PySCF (22 atoms): 326 s on 16 vCPUs (AMD EPYC)."]}